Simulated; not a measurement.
{"formula": "AgAuZn", "space_group": "Imm2", "property": "Bader charges", "method": {"name": "r²SCAN, with Bader's analysis of the density", "program": "our DFT code", "known_error": "In our tests on over 100 crystals, our DFT code's and VASP's mean charges of an element differed by 0.01 e in the median, and by about 0.3 e at most, in perchlorates, where our DFT code's match a calculation with all the electrons."}, "notes": ["A Bader charge is not an oxidation state: in a salt it's usually smaller, and in an alloy it also counts how the atoms share the space.", "Our own script averages the atoms' charges, and gives any maximum of the density on a bond between two like atoms of a non-metal or metalloid to those atoms.", "Electrons between the atoms, as in an electride, count as an atom's unless the density has a maximum there.", "The values leave out spin–orbit coupling."], "caution": "The crystal's structure or ground state is in some doubt; see the notes after the results.", "values": {"mean_charges_e": {"Ag": -0.01, "Au": -0.51, "Zn": 0.52}, "mean_basin_volumes_Å3": {"Ag": 16.8, "Au": 19.8, "Zn": 12.0}}, "structure": {"cell": {"a": 3.02, "b": 3.394, "c": 9.488}, "sites": [["Ag", "2a", 0, 0, 0], ["Au", "2a", 0, 0, 0.3108], ["Zn", "2a", 0, 0, 0.6611]], "relaxed_in": "r²SCAN", "starting_structure": "a calculated one from the Alexandria database"}, "ground_state": {"method": "r²SCAN", "program": "our DFT code", "energy_above_hull_meV_per_atom": 43, "magnetic_order": "none"}, "notes_on_the_results": {"notes": ["The remaining notes are on the crystal's structure and ground state.", "The crystal lies 43 meV per atom above another structure of this formula, one built by analogy with a form of CeAuZn, in space group P6_3/mmc."]}, "run_times": {"this_property": ["Our DFT code, r²SCAN single point with Bader charges (3 atoms, 4,500 k-points): 78 s on 4 vCPUs (Intel Xeon)."]}}